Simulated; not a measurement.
{"property": "adsorption energy", "adsorbate": "acetone", "adsorbate_name": "acetone", "adsorbate_formula": "C3H6O", "surface": "a free monolayer of MoS₂", "definition": "The energy of the slab with one adsorbate, less those of the relaxed clean slab and the free adsorbate, so that a negative one means binding. It has no zero-point, thermal or spin–orbit term.", "method": "Plane-wave PAW DFT, with a dipole correction and Gaussian smearing of 0.01 eV, extrapolated to none. r²SCAN+rVV10 relaxed the slabs at a cutoff of 570 eV with a shifted 2×2 mesh. rev-vdW-DF2, RPBE-D3, HSE06-D3 and ωB97M-V are self-consistent single points on those structures, at 510 eV (570 for ωB97M-V). D3 is the dftd3 library's, with zero damping for RPBE and Becke–Johnson damping for HSE06. The free adsorbate is in a box, at Γ, relaxed from a conformer that the learned potential OrbMol chose. The DFT code's cutoffs are the middle of a smooth edge, and its single points have its search for lower electronic states. The slab's runs have no spin, and that with the adsorbate was tested for a magnetic state.", "slab": "The sheet has the bulk crystal's lattice, and one atom is held so that it can't drift. Its cell has 32 S and 16 Mo, and one adsorbate on one side, which is 0.72 per nm².", "search": "The learned potential PET-MAD with D3 and another learned potential proposed poses from 240 starts and 48 further moves. DFT took a few steps in 10 trials, and went on to relax 4. The search was for the whole molecule, and didn't look for its reactions, whose products may lie much lower. Starts were put in contact, so a barrier may lie between the gas and a structure here.", "known_errors": "Against 9 measured energies of hydrocarbons, N₂ and CO on graphite or graphene, r²SCAN+rVV10 passed our check. It missed them by 0.01 eV on average (3% of their mean), and changes between like cases by 0.02 eV (7%). The other methods' errors in the energies were 6% in rev-vdW-DF2 and 6% in RPBE-D3. No other layered crystal was checked, so this case counts as unchecked. In 76 adsorptions of molecules on silicon and, less often, its oxide and nitride, mostly weak ones, the mean differences from our values corrected to CCSD(T) were 8% (0.05 eV) for r²SCAN+rVV10, 10% for rev-vdW-DF2, 12% for ωB97M-V, 15% for RPBE-D3 and 17% for HSE06-D3. In 70 random cases, two searches that were at least as thorough as this one differed by over 0.05 eV in five (by up to 1.2 eV, or about 50%), and in a sixth only one of them found a minimum with the molecule whole. So a lower structure is missed in a few per cent or more. In 25 cases, 1.3 to 2 times the area moved the energy by 0.02 eV on average (1%), and 0.19 at most. In 27 cases on nine crystalline faces, a slab half as thick again moved it by 0.01 eV on average (1%) and 0.08 at most, but on rutile TiO₂(110) the thickness moved it by up to 0.3 eV (12%).", "adsorption_energy_eV": {"r²SCAN+rVV10": -0.35, "rev-vdW-DF2": -0.33, "RPBE-D3": -0.35, "HSE06-D3": -0.44, "ωB97M-V": -0.41}, "agreement": "The 5 functionals agree on the sign. They span 0.11 eV, or 31% of r²SCAN+rVV10's value.", "in_r²SCAN+rVV10": {"geometry": {"about": "A bond here is a distance within 0.4 Å of the sum of two covalent radii, or 0.3 Å with H.", "binding": "No atom of it is within bonding distance of the surface, and it has no ordinary hydrogen bond.", "pair_that_comes_nearest_to_a_bond_ang": {"adsorbate O to surface S": 3.36}, "height_of_its_lowest_O_over_the_outermost_S_ang": 2.82, "largest_move_in_the_slab_but_for_H_ang": {"S": 0.01}, "shortest_distance_to_its_periodic_images_ang": 8.41}, "parts_of_the_energy_eV": {"straining_the_slab": 0.0, "straining_the_adsorbate": 0.0, "joining_the_two_in_those_shapes": -0.35}, "rVV10's_term_within_the_whole_eV": -0.24, "bader_charges_e": {"net_on_the_adsorbate's_atoms": -0.01}, "dipole_of_the_free_adsorbate_debye": 3.07, "shift_of_the_vacuum_level_on_adsorption_eV": -0.27, "structure": {"about": "In Å, from the slab's nearest atom, with z along the outward normal.", "cell_ang": [[12.693, 0.0, 0.0], [-6.346, 10.992, 0.0], [0.0, 0.0, 24.0]], "adsorbate": ["C 0.85 -1.96 3.38", "C 2.15 -1.24 3.16", "C 2.12 0.26 3.38", "O 3.16 -1.81 2.83", "H 0.46 -1.77 4.38", "H 0.09 -1.58 2.68", "H 0.98 -3.03 3.22", "H 1.39 0.71 2.70", "H 3.10 0.68 3.21", "H 1.78 0.48 4.39"], "nearest_atoms_of_the_slab": ["S 0.00 0.00 0.00", "S 1.59 -2.75 0.00", "S 3.17 0.00 0.00", "S -1.59 -2.75 0.00", "S 4.76 -2.75 0.00", "S 1.59 2.75 0.00", "S 4.76 2.75 0.00", "S 0.00 -5.49 0.00", "Mo 0.00 -1.83 -1.56", "Mo 1.59 0.92 -1.56"]}}, "orbital_levels_from_the_vacuum_eV": {"about": "A thin slab's edges differ from a thick crystal's, and may be those of either face. An empty level within 1.2 eV of the vacuum is left out.", "r²SCAN+rVV10": {"clean_slab_over_the_whole_zone": {"highest_filled": -6.16, "lowest_empty": -4.4}, "free_adsorbate": {"highest_filled": -5.9, "lowest_empty": -1.28}, "clean_slab_on_the_mesh": {"highest_filled": -6.19, "lowest_empty": -4.34}, "with_the_adsorbate_on_the_mesh": {"highest_filled": -5.91, "lowest_empty": -4.07, "shares_of_those_on_the_adsorbate": [0.01, 0.0]}}, "HSE06": {"clean_slab_over_the_whole_zone": {"highest_filled": -6.38, "lowest_empty": -4.23}, "free_adsorbate": {"highest_filled": -6.85}, "clean_slab_on_the_mesh": {"highest_filled": -6.44, "lowest_empty": -4.16}, "with_the_adsorbate_on_the_mesh": {"highest_filled": -6.18, "lowest_empty": -3.9, "shares_of_those_on_the_adsorbate": [0.0, 0.0]}}}, "runs_below": "They are those on the slab with its adsorbate, and any that ran out of memory. The references' had like inputs, and are left out with their warnings. The first steps were stopped after six on purpose, which the DFT code can call a failure.", "run_times": ["relaxations with a learned potential, and not DFT (58 atoms): 25 s on one shared H100.", "search for poses with the learned potential PET-MAD-S 1.6.0 and D3 (58 atoms): 576 s on 16 vCPUs (AMD EPYC).", "r²SCAN+rVV10 first steps from several poses in the DFT code, 3 runs (58 atoms): 286 to 825 s each on 8 vCPUs (AMD EPYC).", "r²SCAN+rVV10 relaxation, 4 runs (58 atoms): 39 to 150 s each on 8 vCPUs (AMD EPYC, Intel Xeon).", "r²SCAN+rVV10 single point, 2 runs (58 atoms): 582 to 633 s each on 8 vCPUs (AMD EPYC).", "rev-vdW-DF2 and RPBE single points (58 atoms): 76 s on 8 vCPUs (AMD EPYC).", "HSE06 single point (58 atoms): 2,543 s on 8 vCPUs (Intel Xeon).", "run in the DFT code that needed more memory: 1,305 s on 8 vCPUs (Intel Xeon).", "ωB97M-V single point (58 atoms): 2,911 s on 16 vCPUs (Intel Xeon)."]}